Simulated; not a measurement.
{"formula": "Sr5MnFe4O10", "space_group": "Fmmm", "property": "refractive index and optical absorption", "method": {"name": "r²SCAN+U by independent particles, moved to HSE06's gap, without excitons, local fields, phonons or spin–orbit coupling", "program": "dft", "known_error": "We have no test on magnets, and in our tests on 54 other crystals with direct gaps over 1.2 eV, it missed the refractive index measured below the gap by 3% on average."}, "notes": ["In a magnet one shift for all transitions is crude, and those within an ion's own shell, which colour many such crystals, are missing.", "HSE06 can hold up moments and open a false gap in a compound that is really a metal, as many with one d electron or a mixed valence are.", "The onsets share the error of HSE06's gap. In our tests on 44 magnetic insulators of 3d metals, HSE06 missed the measured gap, mostly an edge of absorption, by 0.7 eV on average, and was usually too wide.", "Coordinates of k are in the reciprocal axes of the conventional cell.", "The remaining notes are on the crystal's structure and ground state.", "In our tests on oxides, the gap in r²SCAN with a U missed measured ones by 0.5 eV on average, and was about as often too wide as too narrow.", "r²SCAN+U can choose the wrong magnetic order, or give one to a crystal that really has none."], "caution": "Some of these results are doubtful; see the notes after them.", "structure": {"cell": {"a": 6.904, "b": 8.031, "c": 39.998}, "sites": [["Sr", "8f", 0.25, 0.25, 0.25], ["Sr", "16j", 0.25, 0.25, 0.0498], ["Sr", "16j", 0.25, 0.25, 0.1499], ["Mn", "4a", 0, 0, 0], ["Mn", "4b", 0, 0, 0.5], ["Fe", "8i", 0, 0, 0.0999], ["Fe", "8i", 0, 0, 0.2], ["Fe", "8i", 0, 0, 0.3], ["Fe", "8i", 0, 0, 0.4], ["O", "8h", 0, 0.2383, 0], ["O", "8i", 0, 0, 0.0488], ["O", "8i", 0, 0, 0.1501], ["O", "8i", 0, 0, 0.25], ["O", "8i", 0, 0, 0.3502], ["O", "8i", 0, 0, 0.4492], ["O", "16m", 0, 0.2474, 0.1], ["O", "16m", 0, 0.2498, 0.3]], "relaxed_in": "r²SCAN+U (U = 1.7 eV on Mn and 2.5 eV on Fe)", "starting_structure": "a calculated one from the Materials Project"}, "values": {"refractive_index_at_long_wavelengths": 2.24, "electronic_permittivity": 5.01, "refractive_index_at_589_nm": 2.22, "refractive_index_at_589_nm_by_polarisation": {"along a": 2.1, "along b": 2.35, "along c": 2.24}, "birefringence_at_long_wavelengths": 0.299, "birefringence_at_589_nm": 0.246, "abbe_number": null, "onset_of_direct_absorption_at_1_per_μm_eV": 1.66, "onset_above_band_gap_eV": 0.74, "onset_of_direct_absorption_at_10_per_μm_eV": 1.72, "direct_absorption_at_589_nm_per_μm": 2.5, "efficiency_of_an_ideal_solar_cell_0.5_μm_thick_by_direct_absorption_percent": 13.0}, "ground_state": {"method": "r²SCAN+U", "program": "dft", "energy_above_hull_meV_per_atom": 42, "magnetic_order": "ferrimagnetic"}, "notes_on_the_results": {"notes": ["Every transition is moved up by 0.46 eV, which makes the least direct gap 1.57 eV, as in HSE06. The band gap in HSE06 is 0.92 eV, and without phonons nothing is absorbed between the two. The calculated cell is nearly 10 copies of a smaller one, whose bands it folds together, so the least direct gap here may be an indirect gap of that smaller cell.", "The transition across r²SCAN+U's least direct gap, at a point near k = (0, 0.32, 0) in this cell's folded zone, is forbidden or nearly so: its Kane energy 2|p|²/m is under 0.01 eV. The first transition at that point whose mean Kane energy is 1 eV or more lies 1.07 eV higher.", "Some polarisation reaches 1 per μm at 1.65 eV, and at 2.88 eV all of them do, a spread of 1.23 eV. By axis, it is first reached at 1.65 eV along a, 1.75 eV along b and 2.88 eV along c.", "Up to 9 eV, the mean ε₂, smoothed by 0.1 eV, has peaks of 2.0 at 1.8 eV, 2.0 at 2.6 eV and 5.0 at 5.2 eV.", "Light of 589 nm lies above the direct gap, so the index there is the real part of a complex one, which we haven't tested and which can change fast with the wavelength. The mean index rises by 0.4594 from 656 to 486 nm, for an Abbe number of 2.7, which doesn't count, since the crystal absorbs at or near those wavelengths.", "Sunlight (AM1.5G) offers 52.0 mA/cm² above the band gap of 0.92 eV, of which a film 500 nm thick on a mirror, with no reflection at its front, absorbs 23.1 by direct transitions. With only the radiative loss of a perfect absorber with that gap, a film's efficiency would be 13.0%.", "The remaining notes are on the crystal's structure and ground state.", "The lowest calculated mixture of competing phases rests on the fitted energy of Fe, with which that metal's compounds are usually off by 0.1 eV for each of its atoms, and seldom by over 0.3. Alloys and other metal-rich compounds of Fe are left out in r²SCAN+U, and one of them might lower the mixture."]}, "run_times": {"this_property": ["HSE06 single point with band energies, 3 runs (40 atoms, 15 k-points, spin-polarised): from 66 s to 2.2 min (both of those: bands at 6 k-points) on 32 vCPUs, summing to 5.2 min.", "PBEsol+U single point, 2 runs (40 atoms, 9 k-points, spin-polarised): 44 to 47 s each on 4 vCPUs (Intel Xeon).", "PBEsol+U search for the lowest filling of the orbitals (40 atoms, 9 k-points, spin-polarised, light settings): 1.7 min on 4 vCPUs (Intel Xeon).", "r²SCAN+U single point with independent-particle optics (40 atoms, 96 k-points, 48-point k-mesh for the optics, 412 bands, k·p interpolation between the k-points, spin-polarised): 7.0 min on 16 vCPUs (Intel Xeon).", "r²SCAN+U single point with independent-particle optics (40 atoms, 96 k-points, 1 k-point for the optics, 151 empty bands, spin-polarised): 5.4 min on 16 vCPUs (Intel Xeon).", "Together these used 6.3 vCPU-hours."]}}